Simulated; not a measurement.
{"formula": "La2IrPt4Ga3", "space_group": "P-4m2", "property": "plasma frequency and Fermi velocity", "method": {"name": "r²SCAN", "program": "The DFT code and BoltzTraP2 26.3.1", "known_error": "In our tests on 28 metals, its plasma frequencies missed the measured ones by 13% in the median and were mostly too high, most of all in the magnets Fe and FeSn, at 1.7 and 2.6 times the measured."}, "notes": ["BoltzTraP2 interpolated the bands from 115 irreducible k-points. The sums over the Fermi surface are at 300 K, without spin–orbit coupling. The plasma frequency is Drude's, unscreened. All electrons are taken to have one mean free path λ, which isn't calculated. Correlations that make electrons heavier are left out."], "structure": {"cell": {"a": 4.175, "c": 11.069}, "sites": [["La", "2g", 0, 0.5, 0.2425], ["Ir", "1a", 0, 0, 0], ["Pt", "1c", 0.5, 0.5, 0.5], ["Pt", "1d", 0, 0, 0.5], ["Pt", "2g", 0, 0.5, 0.8535], ["Ga", "1b", 0.5, 0.5, 0], ["Ga", "2g", 0, 0.5, 0.6292]], "relaxed_in": "r²SCAN", "starting_structure": "a calculated one from the Alexandria database"}, "values": {"plasma_frequency_eV": 3.3, "rms_fermi_velocity_1e5_m_per_s": 3.34, "resistivity_times_mean_free_path_1e-16_ohm_m2": 16.4, "lowest_plasma_frequency_eV": 2.57, "highest_plasma_frequency_eV": 3.61, "resistivity_times_mean_free_path_along_best_axis_1e-16_ohm_m2": 14.4, "resistivity_times_mean_free_path_along_worst_axis_1e-16_ohm_m2": 22.8}, "ground_state": {"method": "r²SCAN", "program": "dft", "energy_above_hull_meV_per_atom": 113, "magnetic_order": "none"}, "notes_on_the_results": {"notes": ["The plasma frequency is 3.61 eV in the ab plane and 2.57 along c, with a root mean square of 3.30. On their own k-mesh, these sums have 0.72 states per eV and atom at the Fermi level.", "The resistivity times λ is 14.4 × 10⁻¹⁶ Ω m² in the ab plane and 22.8 along c, with a harmonic mean of 16.4."]}, "run_times": {"this_property": ["r²SCAN single point with band energies (10 atoms, 256 k-points, bands at 50 k-points): 21 s on 4 vCPUs (AMD EPYC).", "r²SCAN single point with band energies, 2 runs (10 atoms, 256 k-points): 9 s (bands at 115 k-points) and 31 s (bands at 320 k-points) on 16 vCPUs (AMD EPYC).", "BoltzTraP2, band interpolation and Boltzmann transport, 2 runs (10 atoms, 9 bands): 5 s (50 irreducible k-points) and 5 s (115 irreducible k-points) on 4 vCPUs (AMD EPYC).", "Together these used 13 vCPU-minutes."]}}